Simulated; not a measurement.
{"formula": "Cr3GaC", "space_group": "Pm-3m", "property": "surface energy and work function", "of": {"face": "(1 1 0)", "termination": "half a plane of Cr, with CrGaC at 1.40 Å beneath it as cut"}, "method": {"name": "r²SCAN on a slab", "program": "dft", "known_error": "In our r²SCAN tests on four faces of Fe and Ni, work functions were 0.25 to 1.0 eV too low, and Fe's mean surface energy matched measurement; other magnets' are untested."}, "notes": ["The slab was started in the crystal's magnetic order, and no other was tried at the face.", "The surface stress is rough: in our test on one face of a metal, it went from 0.8 to 1.9 N/m with the mesh and the thickness.", "The moments are sizes, for each element's outermost atoms, however deep those lie. Each is within a sphere whose radius is about 0.4 of its atom's shortest bond, so a change in that bond at the face changes the value by that alone.", "The cut leaves half of one plane on each side, and a face that ends in a whole plane can have very different values.", "The cut breaks 36.2 Cr–Cr (2.79 Å), 27.2 Cr–Ga (2.79 Å) and 9.1 Cr–C (1.98 Å) bonds per nm², for the two new faces together.", "The slab is bare and stoichiometric. A learned potential (PET-OMat) chose its cut and starting positions, from which r²SCAN relaxed it. A reconstruction may have been missed, and no other thickness was tried.", "The remaining notes are on the crystal's structure and ground state.", "r²SCAN puts the magnetic metals Cr, Fe and Co too low in energy beside many of their compounds, so one that has been made can seem unstable, most of all where that element is among its competing phases.", "r²SCAN can give a metal moments that are too large, or that the real one lacks, and can choose the wrong order."], "values": {"surface_energy_J_per_m2": 2.1, "work_function_eV": 3.51, "tensile_surface_stress_averaged_over_directions_N_per_m": 0.1, "outer_atoms_move_out_from_slab_middle_A": {"Cr": -0.15}, "moment_within_spheres_of_topmost_atoms_μB": {"Cr": 3.11}, "their_moment_within_spheres_in_the_crystal_μB": {"Cr": 2.11}}, "structure": {"cell": {"a": 3.952}, "sites": [["Cr", "3c", 0, 0.5, 0.5], ["Ga", "1a", 0, 0, 0], ["C", "1b", 0.5, 0.5, 0.5]], "relaxed_in": "r²SCAN", "starting_structure": "a calculated one from the Alexandria database", "slab": {"atoms": 20, "thickness_A": 11.2, "surface_cell": {"a": 3.95, "b": 5.59, "gamma": 90.0}}}, "ground_state": {"method": "r²SCAN", "program": "dft", "energy_above_hull_meV_per_atom": 81, "magnetic_order": "ferromagnetic"}, "notes_on_the_results": {"notes": ["Another cut of this face gives 2.22 J/m², as the mean of its two sides."]}, "run_times": {"this_property": ["The learned potential PET-OMat, first guess at the structure, which DFT may not use (5 atoms): 9 s on 4 vCPUs (AMD EPYC).", "The learned potential PET-OMat, screening and relaxations of candidate slabs, 3 runs (at most 96 atoms): from 39 s (1 face) to 3.5 min (7 faces) on 16 vCPUs (AMD EPYC), summing to 4.8 min.", "r²SCAN relaxation in a fixed cell (15 atoms, 100 k-points, spin-polarised, cell with vacuum, 5 steps): 55 s on 4 vCPUs (AMD EPYC).", "r²SCAN single point, 2 runs (spin-polarised): 66 s (5 atoms, 3,332 k-points) and 74 s (15 atoms, 196 k-points, cell with vacuum) on 4 vCPUs.", "r²SCAN relaxation in a fixed cell, 4 runs (spin-polarised, cell with vacuum): from 74 s (25 atoms, 49 k-points, 6 steps) to 3.5 min (20 atoms, 70 k-points, 10 steps) on 16 vCPUs (Intel Xeon), summing to 9.0 min.", "r²SCAN single point, 5 runs (spin-polarised): from 23 s (25 atoms, 100 k-points, cell with vacuum) to 5.2 min (50 atoms, 60 k-points, cell with vacuum) on 16 vCPUs, summing to 11 min.", "r²SCAN single point, 2 runs (5 atoms, spin-polarised): 1.8 min (2,900 k-points) and 2.1 min (3,360 k-points) on 4 vCPUs (Intel Xeon).", "Together these used 7.2 vCPU-hours.", "These runs were for 5 cuts of its faces together."]}}